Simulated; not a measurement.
{"formula": "Cr0.5Ti0.5B2", "space_group": "P6/mmm", "property": "random alloy", "of": {"alloy": "Cr1-xTixB2", "x": 0.5}, "method": {"name": "r²SCAN on a special quasirandom cell of 60 atoms, at 0 K and without the entropy of mixing", "program": "The DFT code, and icet 4.0 for the arrangement", "known_error": "We have no test on such alloys, and in our tests on eight alloys of two metals, the mixing energy missed the measured or fitted one by 17 meV per atom on average, and by 48 in Cu–Au."}, "notes": ["In our tests on metals, r²SCAN made strong magnets' moments 14% too large on average, and gave moments to many that have no magnetic order, which can also shift a mixing energy.", "The distances are means over each shared site's 12 nearest atoms.", "r²SCAN puts the magnetic metals Cr, Fe and Co too low in energy beside many of their compounds, so one that has been made can seem unstable, most of all where that element is among its competing phases. In our tests, the formation energies of CoSb, Co₂P, Zr₂Co, HfCo₂, FeGe, FeSi and Cr₃Si lay about 0.1 to 0.2 eV per atom above measured ones, but those of Pt's alloys with Cr or Fe (CrPt₃, FePt, FePt₃ and Fe₃Pt) lay about as far below."], "structure": {"cell": {"a": 2.997, "c": 3.147}, "sites": [[{"Cr": 0.5, "Ti": 0.5}, "1a", 0, 0, 0], ["B", "2d", "1/3", "2/3", 0.5]], "relaxed_in": "r²SCAN", "starting_structure": "one between the relaxed CrB2 and TiB2, both begun in the structure of CrB2, which is a measured one from the Crystallography Open Database"}, "values": {"mixing_energy_meV_per_atom": 27.4, "interaction_parameter_eV_per_shared_site": 0.329, "formation_energy_eV_per_atom": -0.706, "net_spin_moment_μB_per_atom": null, "mean_sizes_of_spin_moments_in_atomic_spheres_μB": {"Cr": 1.87}, "density_g_per_cm3": 4.85, "volume_Å3_per_atom": 8.16, "volume_above_vegards_law_percent": 0.0, "mean_nearest_neighbour_distances_Å": {"Cr–B": 2.33, "Ti–B": 2.35}}, "ground_state": {"method": "r²SCAN", "program": "dft", "energy_above_hull_meV_per_atom": 27}, "notes_on_the_results": {"notes": ["The mixing energy takes the end members on the cell's own k-points, and would be 27.3 meV per atom with them on their usual meshes. In our tests on small cells of metals, the k-points left errors of up to 4 meV per atom in the mixing energy.", "The cell's spins were started in the antiferromagnetic order that was found for CrB2. No other start was tried, so a lower state may exist, and a real alloy's spins may be disordered. The mixing energy is taken from each end member's own lowest state, which for TiB2 has no moments.", "The cell's net moment of 0.06 μB per atom doesn't count as a value, since it depends on how this one arrangement shares the atoms between the two directions of spin.", "The structure is the supercell's average, in CrB2's symmetry, and the atoms lie up to 0.04 Å from its sites. A learned potential took the relaxation's first steps, and DFT finished it.", "The formation energy is relative to antiferromagnetic bcc Cr, ω-Ti (lower in r²SCAN than its usual form) and α-rhombohedral B.", "Another structure of this formula, one from the Materials Project in space group P6/mmm, lies 14 meV per atom below the crystal. That structure has a formation energy of −0.719 eV per atom and 8.2 Å³ per atom, and is listed with 6 atoms in its primitive cell. On its own mesh of k-points, that structure's gap is zero in r²SCAN."]}, "run_times": {"this_property": ["r²SCAN single point, 20 runs: from 3 s (3 atoms, 8×8×8 k-mesh, spin-polarised) to 13 s (6 atoms, 1,848 k-points, spin-polarised) on 4 vCPUs (AMD EPYC), summing to 2.3 min.", "r²SCAN single point, 3 runs (12 atoms, spin-polarised, light settings): from 5 s to 6 s (both of those: 768 k-points) on 16 vCPUs (AMD EPYC), summing to 17 s.", "r²SCAN relaxation (3 atoms, 1,911 k-points, spin-polarised, 7 steps): 7 s on 4 vCPUs (AMD EPYC).", "r²SCAN relaxation, 3 runs (spin-polarised): from 6 s (6 atoms, 792 k-points, 7 steps) to 8 s (3 atoms, 22×22×22 k-mesh, 6 steps) on 16 vCPUs (AMD EPYC), summing to 21 s.", "r²SCAN single point with band energies (6 atoms, 1,848 k-points, bands at 670 k-points, spin-polarised): 8 s on 16 vCPUs (Intel Xeon).", "The learned potential PET-MAD, first guess at the structure, which DFT may not use (3 atoms): 12 s on 4 vCPUs (AMD EPYC).", "r²SCAN single point, 5 runs (3 atoms): from 4 s (448 k-points, spin-polarised) to 14 s (4,320 k-points) on 4 vCPUs, summing to 34 s.", "r²SCAN single point, 2 runs (spin-polarised): 9 s (6 atoms, 2,160 k-points) and 5.8 min (60 atoms, 6×6×6 k-mesh) on 16 vCPUs (AMD EPYC).", "r²SCAN relaxation, 2 runs (3 atoms): 8 s (12×12×12 k-mesh, 6 steps) and 19 s (10,164 k-points, 7 steps) on 4 vCPUs (AMD EPYC).", "r²SCAN relaxation (60 atoms, 96 k-points, spin-polarised, 5 steps): 3.6 min on 16 vCPUs (AMD EPYC).", "r²SCAN single point with band energies (3 atoms, 2,028 k-points, bands at 580 k-points): 7 s on 4 vCPUs (AMD EPYC).", "The learned potential PET-OMat, relaxations of the shaken end members, with the choice of their supercell (60 atoms): 23 s on 4 vCPUs (AMD EPYC).", "icet and the learned potential PET-OMat, search for a special quasirandom structure, and its relaxation to start DFT from (60 atoms): 17 s on 4 vCPUs (AMD EPYC).", "Together these used 3.0 vCPU-hours.", "Its runs, timed or not, include those on its pure end members."]}}